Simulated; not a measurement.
{"formula": "Cr3Pd12Cu", "space_group": "P4/mmm", "property": "magnetic ground state among collinear orders", "method": {"name": "r²SCAN", "program": "dft", "known_error": "On metals of V to Ni other than oxides and halides in our tests, it told rightly whether a magnet has a net moment or is an antiferromagnet in 82 of 96, made strong magnets' net moments 14% too large on average, and gave moments to 13 of 22 that have no magnetic order. Its competing phases and elements may have used any of our builds. Put on one zero, their energies agreed within 0.13 meV per atom in nine of ten, but about one magnetic run in fifty ended in another state."}, "notes": ["The moments are spins alone, and a site's is that within a sphere whose radius is about 0.4 of its atom's shortest bond.", "A label such as Cr1 counts that element's sites, in the structure's order.", "r²SCAN puts the magnetic metals Cr, Fe and Co too low in energy beside many of their compounds, so one that has been made can seem unstable, most of all where that element is among its competing phases.", "Plain r²SCAN's moments in the antiferromagnetic metals that we tested were about right where the measured ones are large, but 1 to 2 μB too high where those are about 2 μB or less. Plain r²SCAN also gives moments, small or large, to many metals that have no magnetic order."], "caution": "Some of these results are doubtful; see the notes after them.", "structure": {"cell": {"a": 3.882, "c": 15.496}, "sites": [["Cr", "1a", 0, 0, 0], ["Cr", "2g", 0, 0, 0.2528], ["Pd", "1c", 0.5, 0.5, 0], ["Pd", "1d", 0.5, 0.5, 0.5], ["Pd", "2h", 0.5, 0.5, 0.2519], ["Pd", "4i", 0, 0.5, 0.1264], ["Pd", "4i", 0, 0.5, 0.3772], ["Cu", "1b", 0, 0, 0.5]], "relaxed_in": "r²SCAN", "starting_structure": "a calculated one from the Alexandria database"}, "values": {"magnetic_order": "antiferromagnetic", "kind_of_order_is_decided_in_this_method": true, "net_moment_μB_per_formula_unit": 0.0, "site_moments_μB": {"Cr1": [3.44, -3.44], "Cr2": [3.37, -3.37]}, "list_of_orders": [{"order": "the ground state's order (spins opposed in all of the Cr1–Cr1 pairs at 3.89 Å, all of the Cr1–Cr2 pairs at 3.89 Å and all of the Cr2–Cr2 pairs at 7.68 Å)", "energy_meV_per_magnetic_atom": -137}, {"order": "spins opposed in all of the Cr1–Cr1 pairs at 3.89 Å, all of the Cr1–Cr2 pairs at 3.89 Å and none of the Cr2–Cr2 pairs at 7.68 Å", "energy_meV_per_magnetic_atom": -135}, {"order": "spins opposed in all of the Cr1–Cr1 pairs at 3.89 Å, none of the Cr1–Cr2 pairs at 3.89 Å and all of the Cr2–Cr2 pairs at 7.68 Å", "energy_meV_per_magnetic_atom": -30}, {"order": "parallel spins", "energy_meV_per_magnetic_atom": 0}]}, "ground_state": {"method": "r²SCAN", "program": "dft", "energy_above_hull_meV_per_atom": 4}, "notes_on_the_results": {"notes": ["By their coarse meshes of k-points, the list's energies can be several meV off.", "Spins are opposed in all of the Cr1–Cr1 pairs at 3.88 Å and in all of the Cr2–Cr2 pairs at 3.88 Å.", "This is the lowest state found from 13 collinear starts. The list's distances and energies, per Cr, are from rougher runs with fewer k-points, on the structure relaxed from parallel spins. With the two compared states relaxed and with the full k-points, this state lies 136 meV per Cr below parallel spins. The list leaves out further states, from −22 up."]}}